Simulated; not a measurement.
{"formula": "C18H36N8O8S2", "space_group": "P-1", "property": "refractive index and optical absorption", "method": {"name": "r²SCAN+rVV10 by independent particles, moved to HSE06's gap, without excitons, local fields, phonons or spin–orbit coupling", "program": "dft", "known_error": "In our tests on 54 crystals with direct gaps over 1.2 eV, it missed the refractive index measured below the gap by 3% on average, while Abbe numbers were about a quarter too high, and absorption near the edge was often only half the measured."}, "notes": ["Local fields would lower the index and the absorption most for light polarised perpendicular to its chains.", "Coordinates of k are in the reciprocal axes of the conventional cell.", "The remaining notes are on the crystal's structure and ground state.", "The gap in r²SCAN+rVV10 is typically 20 to 30% too narrow, by our tests."], "values": {"refractive_index_at_long_wavelengths": 1.69, "electronic_permittivity": 2.86, "refractive_index_at_589_nm": 1.72, "refractive_index_at_589_nm_by_polarisation": {"at 34° from c": 1.54, "at 52° from b": 1.76, "at 47° from a": 1.85}, "birefringence_at_long_wavelengths": 0.28, "birefringence_at_589_nm": 0.309, "abbe_number": 33, "onset_of_direct_absorption_at_1_per_μm_eV": 4.41, "onset_above_band_gap_eV": 0.02, "onset_of_direct_absorption_at_10_per_μm_eV": 4.41, "direct_absorption_at_589_nm_per_μm": 0, "efficiency_of_an_ideal_solar_cell_0.5_μm_thick_by_direct_absorption_percent": 0.0}, "structure": {"cell": {"a": 5.275, "b": 10.332, "c": 11.717, "alpha": 73.23, "beta": 87.79, "gamma": 88.4}, "sites": [["C", "2i", 0.0232, 0.748, 0.0717], ["C", "2i", 0.0699, 0.5961, 0.1115], ["C", "2i", 0.0969, 0.737, 0.4026], ["C", "2i", 0.129, 0.626, 0.7653], ["C", "2i", 0.161, 0.4738, 0.818], ["C", "2i", 0.2272, 0.8305, 0.9917], ["C", "2i", 0.298, 0.9391, 0.2607], ["C", "2i", 0.346, 0.8342, 0.6269], ["C", "2i", 0.3642, 0.6858, 0.6919], ["H", "1a", 0, 0, 0], ["H", "1f", 0.5, 0, 0.5], ["H", "2i", -0.0024, 0.786, 0.1497], ["H", "2i", -0.0189, 0.9363, 0.3626], ["H", "2i", 0.0361, 0.3519, 0.2914], ["H", "2i", 0.113, 0.5597, 0.034], ["H", "2i", 0.0937, 0.6738, 0.8367], ["H", "2i", 0.1097, 0.1144, 0.2475], ["H", "2i", 0.1563, 0.2277, 0.9749], ["H", "2i", 0.1436, 0.3905, 0.4849], ["H", "2i", 0.2052, 0.4296, 0.7447], ["H", "2i", 0.237, 0.5728, 0.1666], ["H", "2i", 0.236, 0.2206, 0.5126], ["H", "2i", 0.3261, 0.4518, 0.8752], ["H", "2i", 0.3881, 0.1261, 0.1518], ["H", "2i", 0.4137, 0.6319, 0.626], ["H", "2i", 0.3914, 0.0696, 0.8436], ["H", "2i", 0.5041, 0.7735, 0.2586], ["H", "2i", 0.4728, 0.3277, 0.25], ["O", "2i", 0.1777, 0.9077, 0.6534], ["O", "2i", 0.1939, 0.9612, 0.9615], ["O", "2i", 0.4136, 0.7765, 0.9562], ["O", "2i", 0.4834, 0.1208, 0.4564], ["N", "2i", 0.1069, 0.2914, 0.5254], ["N", "2i", 0.1199, 0.8726, 0.3439], ["N", "2i", 0.264, 0.0709, 0.2173], ["N", "2i", 0.4922, 0.8761, 0.2246], ["S", "2i", 0.303, 0.6141, 0.3892]], "relaxed_in": "r²SCAN+rVV10", "starting_structure": "a measured one from the Crystallography Open Database"}, "ground_state": {"method": "r²SCAN+rVV10", "program": "dft", "energy_above_hull_meV_per_atom": 99, "magnetic_order": "none"}, "notes_on_the_results": {"notes": ["Every transition is moved up by 0.80 eV, which makes the least direct gap 4.41 eV, as in HSE06. That is also its band gap, to within 0.02 eV.", "The transition across r²SCAN+rVV10's least direct gap, at a point near k = (0.46, 0.56, 0.38), is weak: its Kane energy 2|p|²/m is 0.79 eV, as a mean over polarisations. The first transition at that point whose mean Kane energy is 1 eV or more lies 1.54 eV higher. But absorption is strong just above that gap, so the transition across the least direct gap doesn't describe the edge.", "Some polarisation reaches 1 per μm at 4.41 eV, and at 5.89 eV all of them do, a spread of 1.48 eV. The first polarisation lies at 40° from a and the last at 42° from c, 73° apart.", "Up to 11 eV, the mean ε₂, smoothed, has 5 peaks, of which the lowest in energy and the most prominent are 0.91 at 4.5 eV, 1.7 at 6.3 eV, 2.1 at 8.1 eV and 2.0 at 9.6 eV.", "The onsets share the error of HSE06's gap. In our tests on crystals other than halides to which it gave 4 to 6 eV, HSE06 missed 14 measured band gaps by 0.4 eV on average, nearly always too narrow, and 28 edges of absorption by as much, either way.", "The remaining notes are on the crystal's structure and ground state.", "Its volume ends 7% smaller than in the measured structure from which it began. The calculation leaves out thermal and zero-point expansion."]}, "run_times": {"this_property": ["HSE06 single point with band energies (72 atoms, 12 k-points, bands at 7 k-points): 46 s on 32 vCPUs (AMD EPYC).", "r²SCAN+rVV10 single point with independent-particle optics, 2 runs (72 atoms, 36 k-points): 53 s (1 k-point for the optics, 103 empty bands) and 33 min (159 empty bands) on 16 vCPUs (AMD EPYC).", "Together these used 9.4 vCPU-hours."]}}